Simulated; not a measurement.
{"step": "SiCl(CH3)3* → Si(CH3)3* + Cl*", "face": "W(110)", "about": "Part of a network of reactions for the thermal atomic layer deposition of W on itself. The slab was cut from the crystal at rev-vdW-DF2's lattice (a = 3.172 Å), and is 6.7 Å thick, with its lowest 50% of atoms held. In rev-vdW-DF2's tests of this slab with Cl, CO and an adatom, a finer k-mesh than the energies' moved an energy of adsorption by up to 0.04 eV (2.1%), a wider cell (where the site was the same) by 0.010 eV (0.5%), and more held layers by 0.02 eV (0.8%), where the percentages are of those energies' mean size.", "method": "Plane-wave PAW DFT in our DFT code. rev-vdW-DF2 made the structures and vibrations, from starts that learned potentials proposed, and r²SCAN+rVV10, optB88-vdW and RPBE are single points on those structures. optB88-vdW is close kin to rev-vdW-DF2, so their agreement shows little, and RPBE has no dispersion, so it binds large fragments too weakly. A star marks what is adsorbed. Each fragment is alone in its cell on a clean face, where a film that grows is crowded and rough. Energies are electronic, with no zero-point energy unless they say so. The slab is W64, with its lowest 32 atoms held, in a cell of 1.14 nm² by 27.5 Å, with a dipole correction. Its k-mesh is 3×3 for structures and 3×3 for energies, which are extrapolated from a Gaussian smearing of 0.2 eV. Each energy had a search for lower electronic states. rev-vdW-DF2's also tested for a magnet, and the other methods have spin only where it found one. Wavenumbers are with the slab held still, so by the reduced mass the stretch of a bond to one of its atoms is too low, by up to about half where that atom is much the lighter. Reactants and products are each at their lowest found, and apart, from runs that aren't among those timed here. For a metal complex that any cycle doses, a whole silane, H2, O2, O3 and N2O, that is only among the forms in which it lands from the gas. Free molecules and solids were relaxed in rev-vdW-DF2 too, in cells and meshes of their own, and each method has one cutoff for them and the slab. Atoms count as bonded within 1.22 times the sum of their covalent radii plus 0.1 Å, and hollows of different stacking aren't told apart.", "search": "The learned potential PET-MAD began 18 scans and 40 guesses with the bonds half made, and refined the lowest, which it also tried at 24 other places. Another learned potential climbed from 32 copies of the lowest tops. DFT tried 4 of the lowest paths, and a lower one may exist. Moves between sites and conformers are taken to be faster than the step. One calculator jumped between all these structures, which is the likely cause of any warning on its trajectory's energy.", "known_errors": ["Against 15 barriers of small molecules on Ru, Rh, Ir and NiAl, derived from measurements (three are those of functionals that match molecular beams, one of them RPBE), the mean absolute error was 0.41 eV (46% of the mean size) in rev-vdW-DF2, 0.50 (55%) in r²SCAN+rVV10, 0.35 (39%) in optB88-vdW and 0.16 (18%) in RPBE. On average rev-vdW-DF2 put the 7 from the gas 0.56 eV (77%) too low, the 5 splittings on the surface 0.29 eV (31%) too low and the 3 recombinations 0.28 eV (22%) too high. In rev-vdW-DF2, 29 differences between them of over 0.2 eV (0.87 on average) were 58% off, and 86% had the right sign. So rev-vdW-DF2 missed our pass mark (0.2 eV and 25%, with differences under 50% off and 85% right in sign). RPBE met it. Trends between faces are barely tested. No measured case had a halogen, a precursor or a large ligand, or was on Mo or a silicide.", "A random 162 steps were searched again on PET-MAD alone, about three times as hard and from another seed. In rev-vdW-DF2 its top was over 0.1 eV lower (about 14% of a typical barrier) in 24, and that much higher in 11. Only 10 of the lower ones were converged saddles that lead to the products, and those were at most 0.5 eV lower.", "As a test of the program alone, VASP made r²SCAN+rVV10 single points on the same structures for 1099 steps of smaller fragments without spin. Its barriers differed from our DFT code's by a mean 0.004 eV (0.6% of their mean size), and by at most 0.03."], "outcome": "The top is a saddle that was converged on DFT's forces, with a negative curvature along its mode. DFT relaxations from its two sides gave the structures before and after it. Those could stop at 0.05 eV/Å, so either may be a shelf and no true minimum.", "top_above_the_reactants_eV": {"rev-vdW-DF2": 0.44, "r²SCAN+rVV10": 0.44, "optB88-vdW": 0.52, "RPBE": 0.71, "range": "0.27 eV, 51% of their mean size (0.08 eV without RPBE)"}, "top_above_the_free_molecule_eV": {"rev-vdW-DF2": -0.22, "r²SCAN+rVV10": -0.35, "optB88-vdW": -0.23, "RPBE": 0.93, "range": "1.28 eV, 296% of their mean size (0.13 eV without RPBE)", "signs": "differ, but only by RPBE's"}, "reaction_energy_eV": {"rev-vdW-DF2": -1.52, "r²SCAN+rVV10": -1.81, "optB88-vdW": -1.29, "RPBE": -0.94, "range": "0.87 eV, 63% of their mean size (0.52 eV without RPBE)", "signs": "agree"}, "rates": {"about": "By transition-state theory, at kT/h over the highest in free energy of the top and the two sides, with no tunnelling, diffusion or count of equivalent paths. Where two fragments meet, a constant is per site, and is to be multiplied by both coverages. The adsorbate's atoms vibrate harmonically on a rigid slab, with imaginary modes and those under 50 cm⁻¹ raised to that, which understates the entropy of what is loosely bound.", "°C": [200, 300, 400], "forward": {"rev-vdW-DF2_zero_point_change_to_the_top_eV": -0.02, "rev-vdW-DF2_prefactor_over_the_top_at_300_°C_per_s": "1.4e+12", "log10_rate_constant_per_s": {"rev-vdW-DF2": [7.6, 8.4, 9.0], "r²SCAN+rVV10": [7.6, 8.4, 9.0], "optB88-vdW": [6.9, 7.8, 8.5], "RPBE": [4.8, 6.1, 7.0], "range": [2.8, 2.3, 2.0], "range_without_RPBE": [0.7, 0.6, 0.5]}}, "backward": {"rev-vdW-DF2_zero_point_change_to_the_top_eV": 0.01, "rev-vdW-DF2_prefactor_over_the_top_at_300_°C_per_s": "1.2e+14", "log10_rate_constant_per_s": {"rev-vdW-DF2": [-7.0, -3.3, -0.7], "r²SCAN+rVV10": [-10.2, -5.9, -2.9], "optB88-vdW": [-5.3, -1.9, 0.5], "RPBE": [-3.7, -0.6, 1.6], "range": [6.5, 5.3, 4.5], "range_without_RPBE": [4.9, 4.0, 3.4]}}, "from_the_gas": {"about": "Of an ideal gas that is trapped at every collision, and then either leaves or takes this step, on 15 sites a nm².", "collisions_per_site_and_s_at_10_Pa": [7700.0, 7000.0, 6500.0], "log10_chance_per_collision": {"rev-vdW-DF2": [-1.7, -2.0, -2.1], "r²SCAN+rVV10": [-0.5, -0.9, -1.2], "optB88-vdW": [-1.7, -2.0, -2.1], "RPBE": [-14.0, -12.1, -10.8], "range": [13.5, 11.2, 9.6], "range_without_RPBE": [1.2, 1.1, 0.9]}}}, "in_rev-vdW-DF2": {"apart": {"SiCl(CH3)3*": "Cl to 1 W", "Si(CH3)3*": "Si to 3 W; C to 1 W (×2); H to 1 W (×2)", "Cl*": "Cl to 3 W"}, "along_the_path": {"before": {"eV_against_the_top_on_the_structures_mesh": -0.46, "parting_Si5–Cl14_Å": 2.17, "bonded": "Cl to 1 W"}, "top": {"eV_against_the_top_on_the_structures_mesh": 0.0, "parting_Si5–Cl14_Å": 2.46, "bonded": "Cl to 2 W"}, "after": {"eV_against_the_top_on_the_structures_mesh": -1.45, "parting_Si5–Cl14_Å": 3.11, "bonded": "Si to 2 W; C to 1 W; H to 1 W; Cl to 3 W"}}, "at_the_top": {"bonds_to_the_slab_Å": {"Cl14–W(s)": [2.55, 2.59]}, "own_bonds_Å": {"C1–Si5": 1.88, "Si5–C6": 1.87, "Si5–C10": 1.87, "Si5–Cl14": 2.46}, "bader_charge_e": -0.21, "bader_charges_e": {"C1": -0.71, "Si5": 2.49, "C6": -0.75, "C10": -0.75, "Cl14": -0.68}, "work_function_eV": {"clean": 5.02, "with_it": 3.93}, "d_band_centre_of_the_bonded_atoms_when_clean_eV": 0.0, "largest_move_of_a_slab_atom_Å": 0.07, "wavenumbers_cm-1": "151i 30 45 55 90 102 113 154 170 180 195 214 216 237 265 594 652 668 679 723 750 806 835 845 1219 1235 1245 1363 1380 1384 1392 1404 1412 2860 2911 2916 2936 2973 3006 3023 3028 3033", "structure_Å": "C1 0.00 0.00 4.81; H2 0.35 -0.54 5.70; H3 -0.91 0.55 5.07; H4 0.78 0.73 4.53; Si5 -0.28 -1.24 3.43; C6 1.28 -2.27 3.33; H7 2.18 -1.65 3.18; H8 1.26 -3.06 2.57; H9 1.37 -2.78 4.32; C10 -1.80 -2.29 3.69; H11 -1.94 -3.05 2.90; H12 -1.68 -2.82 4.64; H13 -2.72 -1.68 3.74; Cl14 -1.32 0.57 2.14; W(s) 0.06 0.10 0.05; W(s) -2.75 0.15 0.03"}}, "notes": ["SiCl(CH3)3* is taken as it lands from the gas, with no full bond from its Si to the slab. A form with one may be much lower, and may be the one in which it lands on another face.", "In RPBE the reactant lies above the free molecule at this structure, so that method's rates here mean little."], "run_times": ["a search for a fragment's poses with the learned potential PET-MAD (78 atoms): 316 s on 16 vCPUs (AMD EPYC).", "a search for a step's saddles with the learned potential PET-MAD (78 atoms): 1,255 s on 16 vCPUs (AMD EPYC).", "rev-vdW-DF2 search for a saddle and its ends in our DFT code, with the learned potential PET-MAD choosing the steps, 2 runs (78 atoms): 1,682 to 2,118 s each on 16 vCPUs (Intel Xeon).", "rev-vdW-DF2 relaxation of a slab in our DFT code (64 atoms): 78 s on 16 vCPUs (Intel Xeon).", "rev-vdW-DF2 single point on a slab in our DFT code, with a search for lower electronic states, 3 runs (64 to 78 atoms): 57 to 616 s each on 16 vCPUs (AMD EPYC, Intel Xeon).", "r²SCAN+rVV10 single point on a slab in our DFT code, with a search for lower electronic states, 2 runs (64 to 78 atoms): 232 to 252 s each on 16 vCPUs (AMD EPYC, Intel Xeon).", "optB88-vdW single point on a slab in our DFT code, with a search for lower electronic states, 2 runs (64 to 78 atoms): 48 to 121 s each on 16 vCPUs (AMD EPYC, Intel Xeon).", "RPBE single point on a slab in our DFT code, with a search for lower electronic states, 2 runs (64 to 78 atoms): 58 to 60 s each on 16 vCPUs (AMD EPYC, Intel Xeon).", "searches for saddles and their ends with a learned potential, and not DFT (78 atoms): 24 s on one shared H100.", "rev-vdW-DF2 force constants of an adsorbate by finite differences in our DFT code, 3 runs (78 atoms): 1,008 to 1,977 s each on 16 vCPUs (AMD EPYC, Intel Xeon)."]}